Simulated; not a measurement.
{"formula": "HfO2", "space_group": "P2_1/c", "property": "band gap", "method": {"name": "HSE06, without phonons or spin–orbit coupling, but for the values that name the coupling", "program": "dft"}, "notes": ["HSE06's band edges were sought on its k-mesh, at points where the ground state's bands lie at or near their edges, and where its own levels pointed to a narrower gap. So a place that symmetry doesn't fix is usually taken from those bands, and is only rough.", "The change that spin–orbit coupling makes to the gap is from HSE06 made self-consistent with it.", "Coordinates of k are in the reciprocal axes of the conventional cell."], "structure": {"cell": {"a": 5.114, "b": 5.181, "c": 5.296, "beta": 99.49}, "sites": [["Hf", "4e", 0.2238, 0.0419, 0.2919], ["O", "4e", 0.0521, 0.7424, 0.5214], ["O", "4e", 0.4302, 0.1665, 0.6558]], "relaxed_in": "r²SCAN", "starting_structure": "a measured one from the Crystallography Open Database"}, "values": {"band_gap_eV": 5.68, "gap_type": "indirect", "valence_top_at": "Γ", "conduction_bottom_at": "zone-boundary point k = (0.5, 0, 0)", "least_direct_gap_eV": 5.76, "least_direct_gap_at": "near k = (0.45, 0, 0.13)", "band_gap_with_spin_orbit_eV": 5.69, "least_direct_gap_with_spin_orbit_eV": 5.76}, "measured": ["The measured band gap is about 5.7 eV, at an unstated temperature, by optical absorption, on a film, taken here to be of the form with space group P2_1/c (Hildebrandt et al., arXiv:1111.2785, 2011).", "A measured gap includes the effects of vibrations and of spin–orbit coupling, which usually narrow it, and an optical one is lower again by the exciton's binding. Where the gap is indirect, a value that isn't said to be direct or indirect may be the lowest direct gap.", "Measured: band gap 5.8 eV (monoclinic).", "Measured: band gap 5.7 eV (monoclinic).", "Measured: smallest direct gap 5.61 eV (monoclinic, powder, 300 K, diffuse reflectance)."], "ground_state": {"method": "r²SCAN", "program": "dft", "energy_above_hull_meV_per_atom": 0, "band_gap_eV": 4.59, "band_gap_with_spin_orbit_eV": 4.59, "magnetic_order": "none"}, "notes_on_the_results": {"on_the_method": {"known_error": "In our tests on crystals other than halides to which it gave 4 to 6 eV, HSE06 missed 14 measured band gaps by 0.4 eV on average, nearly always too narrow, and 28 edges of absorption by as much, either way."}}, "run_times": {"this_property": ["HSE06 single point with band energies, 2 runs (12 atoms): 42 s (36 k-points, bands at 2 k-points) and 51 s (40 k-points, bands at 3 k-points) on 16 vCPUs (AMD EPYC).", "HSE06+SOC single point with band energies (12 atoms, 36 k-points, bands at 2 k-points): 5.1 min on 16 vCPUs (AMD EPYC).", "Together these used 1.8 vCPU-hours."]}}